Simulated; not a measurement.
{"series": "The resistance of grain boundaries in CuAl2 (θ phase): symmetric tilt about [1-10]", "what_changes": "the tilt angle, which is 0° on (001). A member keeps its usual name, which may be another description of the same boundary.", "about": "These values are gathered from the members' own records, and the series may have further members that aren't given here. A pair of members is compared in the methods that have both. The methods disagree on it if two put it in opposite orders, each by more than any stated margin, and it's otherwise too close to tell if one is within that margin. Signs are counted likewise. A percentage is null where the mean size is within the margin. Agreement between methods doesn't show that they're right.", "quantities": [{"quantity": "the specific resistance at 300 K, in fΩ m²", "methods_and_checks": ["Landauer transmission from plane-wave DFT, in r²SCAN, PBEsol and LAK (the meta-GGA of Lebeda, Aschebrock and Kümmel), across one flat, ordered boundary that r²SCAN relaxed from potentials' proposals. The resistance leaves out the perfect crystals' ballistic one. We found no usable measurement of the resistance of a boundary or fault in such a compound. On elemental metals' clean boundaries this method missed its lab check, as in earlier studies, since real polycrystals resisted up to several times as much."], "members": [{"member": "(114)[1-10] symmetric tilt boundary, at 32°", "note": "Its disturbed atoms lie in separate layers, or spread over more than 9 Å, so it may include a fault beside the named boundary, and its values are those of the whole.", "r²SCAN": 1.05, "PBEsol": 1.0, "LAK": 1.09}, {"member": "(112)[1-10] symmetric tilt boundary, at 59°", "note": "Its disturbed atoms lie in separate layers, or spread over more than 9 Å, so it may include a fault beside the named boundary, and its values are those of the whole. Few or none of the search's random starts led straight to this form, so a lower one may well exist.", "r²SCAN": 0.589, "PBEsol": 0.518, "LAK": 0.614}, {"member": "(111)[1-10] symmetric tilt boundary, at 97°", "note": "Its disturbed atoms lie in separate layers, or spread over more than 9 Å, so it may include a fault beside the named boundary, and its values are those of the whole. Few or none of the search's random starts led straight to this form, so a lower one may well exist.", "r²SCAN": 0.845, "PBEsol": 0.788, "LAK": 0.873}, {"member": "(332)[1-10] symmetric tilt boundary, at 119°", "note": "Its disturbed atoms lie in separate layers, or spread over more than 9 Å, so it may include a fault beside the named boundary, and its values are those of the whole. In the transmission's longer slab r²SCAN leaves a force of 0.11 eV/Å on a relaxed atom.", "r²SCAN": 0.464, "PBEsol": 0.408, "LAK": 0.479}], "agreement": {"margin": 0.02, "all methods": {"on_each_member's_sign": {"agree": 4, "disagree": 0}, "on_each_pair's_order": {"agree": 6, "disagree": 0}}, "PBEsol against r²SCAN": {"on_each_member's_sign": {"agree": 4, "disagree": 0}, "on_each_pair's_order": {"agree": 6, "disagree": 0}, "mean_difference": -0.0585, "mean_absolute_difference_as_percent_of_the_mean_size": 7.9, "mean_absolute_difference_in_changes_between_members_as_percent_of_their_mean_size": 3.2}, "LAK against r²SCAN": {"on_each_member's_sign": {"agree": 4, "disagree": 0}, "on_each_pair's_order": {"agree": 6, "disagree": 0}, "mean_difference": 0.027, "mean_absolute_difference_as_percent_of_the_mean_size": 3.7, "mean_absolute_difference_in_changes_between_members_as_percent_of_their_mean_size": 3.9}}}]}